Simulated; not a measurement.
{"film": "amorphous In–Zn oxide (In:Zn = 2:1)", "defect": "one added O", "series": "Added O atoms in amorphous In–Zn oxide (In:Zn = 2:1), from site to site", "method": "Plane-wave PAW DFT in our DFT code, at the one k-point (¼, ¼, ¼) and at the film's own fixed lattice. r²SCAN found the structures, with the middle of a smooth cutoff at 330 eV in the searches and then at 540 eV. HSE06, DD-PBE0 and HISS are single points at those structures, at 510 eV. DD-PBE0 has 1/ε∞ = 0.246 of exact exchange, by the film's calculated ε∞, and HISS is a double range-separated hybrid. An even number of electrons was relaxed without spin, and then tested for a lower magnetic state in r²SCAN, but in the hybrids only at a peroxide's saddles with a narrow gap. \"HSE06, relaxed\" is no single point, but has each structure converged again in HSE06. At each charge DFT relaxed starting structures about the site. Where a first round of those gave a form of the wanted sort, with an even number of electrons, a learned potential proposed more. The lowest form of that sort was taken, which needn't be the lowest in the cell. Where hops were searched, it then settled, step by step, into any lower minimum that it reaches with its charge kept, either over less than 0.2 eV or, if that minimum is no hop away, by a way no higher than its lowest hop. The film wasn't annealed about it. At −2 the added O is an oxide ion like the rest, and is taken to be the one that is left over when all O are matched to the perfect film's sites by the least movement. At 0 two O are bonded, as a peroxide. The first starts lay within about 3.5 Å of the chosen O, and were followed wherever they relaxed to. The charge −1, which has one hole within 4.2 Å of the added O, was searched from their forms. A single hole counts as trapped if two atoms have at least 0.45 of its spin in r²SCAN, by Hirshfeld's moments. r²SCAN tends to spread a hole, and to distort the film too little about it. It may find none where a hybrid would, and the hybrids' single points may bind one too weakly. That, or a missed form, would make the correlation energy U too low. So a hole was also relaxed in HSE06 directly, with the metals pushed back from one O near the defect, and the spin set there. It began from r²SCAN's lowest minimum, or from the form with no hole, and r²SCAN's starts may include its result. In \"HSE06, relaxed\", levels and comparisons between sites take the lower of the two forms, unless that hole went over 4.2 Å away. Where it's over 0.1 eV the lower, those comparisons leave out the other methods' values that involve this charge, as a film's means always do. They leave out those values in every method where HSE06's hole didn't stay at the defect, and r²SCAN's lies over 0.2 eV above one that spread or went elsewhere. A formation energy has the Fermi level at the same method's conduction edge, counts O from ½O₂ at rest, and has Kumagai and Oba's correction for a charge's images. A level (q/q′) is the Fermi level at which those charges' lowest forms tie. Unless they say otherwise, levels are counted from the same method's conduction edge in the perfect cell, with its atoms at rest, so a positive one is in the band. The valence edge is that cell's highest filled level, and a level under it means that the holes would rather be in the band. Two charges' forms may lie at different places, and what is calculated from both then includes the energy of that move. The edges are from a 2×2×2 mesh through Γ. Electrons that spread over more than a quarter of the atoms are the band's, and give no value. Atoms' charges and spins, lengths and harmonic wavenumbers are r²SCAN's, the last with all but the defect's own atoms held. A free energy adds the ideal gases, those atoms' modes and an O₂'s spin states, less the chosen O's three modes for each O of the film that those atoms include or replace, and no other change in the film's vibrations or edges. To see whether the glass itself had relaxed, each of r²SCAN's forms was undone and relaxed, which can miss a gain. A form one hop away wasn't, and may include one. It's the end of a hop that was recorded, and others may end lower. In, Ga and Zn count as bonded to O, F or N within 2.65, 2.35 and 2.5 Å, and to Cl within 0.35 more. Two anions are bonded within 2.1 Å, or 2.3 with Cl. A metal's count of O leaves out an added O₂. Its bond to O is broken or made if it passes that length by 0.15 Å on both sides. Coordinates are in Å from the middle of the defect's anions, or from the O that has most of a lone hole, as are a form's distances to the chosen site and to other forms. The film's change leaves out any atom that is added or taken out, with its bonds.", "film's_making": "The film is modelled by 8 cubic, periodic and stoichiometric cells of 168 atoms, with no surface and no hydrogen of their own. A learned potential cooled each from a melt, at 30 K/ps from 1,900 to 700 K, at no pressure. Most compositions were cooled more slowly, but those like this one then tend to crystallise. r²SCAN relaxed the cells to zero pressure, though a cube keeps a shear stress of about 1 GPa, and aged them: it put a vacancy (neutral, and +2) or a proton at each O, or a hydride beside each metal atom, relaxed, undid that and relaxed again, and kept any form that was over 0.04 eV lower with no O–O or metal–metal bond. A wider search can still find lower ones. A sputtered or ALD film isn't made so, and its structure may differ.", "known_errors": "At 30 sites of ten such defects in three compositions, r²SCAN's search was repeated with up to twice the starts and other random shakes. Of their 55 forms, 51 kept their energy within 0.05 eV. The other four differed by 0.3 to 0.5 eV (20 to 35% of r²SCAN's mean gap), two each way, so a search can miss a lower form. In cells four times as large, relaxed again in r²SCAN at the lower cutoff and with no new search, 55 formation energies moved by 0.13 eV, and 39 levels by 0.12 (root mean squares; both about 9% of that gap). Those of charged added O, of two holes and of two trapped electrons moved by up to 0.5. At the same structures, 16 r²SCAN levels differed in VASP by 0.04 eV, and 47 formation energies by 0.08 (root mean squares; 3 and 6% of that gap). From each method's conduction edge, 27 two-electron levels of added O, and of N, F or Cl in an O's place, lay on average 0.60 eV higher in r²SCAN than in the RPA with G₀W₀'s edge, and 0.42 higher in HSE06 (20 and 14% of G₀W₀'s gap). DD-PBE0's and HISS's differed from the RPA's by 2 and 4% of it (root mean squares).", "lab_check": "No energy or level of this defect in an amorphous film was compared with a measurement, so those and their trends with composition are unchecked. We found no sound measured energy of a peroxide of In, Ga or Zn. In crystals, the enthalpies of making Li₂O₂, SrO₂ and BaO₂ from their metals' oxides and O₂ were compared with measured ones, at 298 K and with r²SCAN's harmonic modes. HSE06's were too high by 0.29 eV for each added O (a root mean square; 49% of their size), which misses our bar of 0.2 eV, DD-PBE0's by 49%, HISS's by 41% and r²SCAN's by 27%. HSE06's changes between metals were off by 17% of the measured changes, within our bar of 50%. HSE06's gap of amorphous InGaZnO₄ is 21% under measured ones, and DD-PBE0's and HISS's are 8 to 9% over.", "cell": {"atoms": "In48 Zn24 O96", "side_Å": 13.03, "film's_density_g/cm³": 6.48}, "site": "cell 3, site 147, an O that was chosen at random, apart from its cell's others", "cell's_gap_eV": {"r²SCAN": 0.89, "HSE06": 1.87, "DD-PBE0": 2.52, "HISS": 2.75, "HSE06, relaxed": 1.94}, "calculated_static_permittivity_in_the_correction": 14.2, "charges": [{"charge": "0", "starting_structures": "42", "it_is": "a peroxide ion", "bonds": ["O–O at 1.475 Å"], "its_anions": [{"atom": "O", "its_metals_(and_how_many_O_each_has)": "In at 2.07 Å (5 O), In at 2.37 Å (7 O)", "Bader_charge_e": -0.67}, {"atom": "O", "its_metals_(and_how_many_O_each_has)": "Zn at 2.02 Å (5 O), In at 2.26 Å (5 O), In at 2.28 Å (6 O)", "Bader_charge_e": -0.73}], "from_the_chosen_site_Å": 2.51, "film's_change": {"furthest_move": "O by 0.80 Å", "move_over_0.5_Å": "3 O", "bonds_broken": "3 In–O", "bonds_made": "2 In–O"}, "atoms_within_3.5_Å_xyz": "O -0.28 -0.30 -0.61; O 0.28 0.30 0.61; In -1.47 1.25 -1.29; Zn 1.64 1.65 -0.01; In 1.47 -1.41 1.46; In -1.25 0.87 2.20; O 1.18 -2.42 -0.41; O -2.63 0.77 0.56; In 1.21 -1.04 -2.31; O 0.09 2.68 -0.88; O -0.47 -1.21 2.56; O 2.42 0.74 -1.64; O 2.85 0.22 0.98; O -1.04 -1.57 -2.53; In -0.77 -2.98 -1.00", "its_own_atoms'_wavenumbers_cm⁻¹": [858, 566, 481, 396, 279, 250], "formation_energy_eV": {"r²SCAN": 0.9, "HSE06": 1.04, "DD-PBE0": 1.04, "HISS": 0.93, "HSE06, relaxed": 1.03}, "to_add_for_a_free_energy_eV": {"against": "0.2 bar of O₂"}}, {"charge": "−1", "starting_structures": "8", "its_anions": [{"atom": "O", "its_metals_(and_how_many_O_each_has)": "Zn at 1.95 Å (4 O), Zn at 2.01 Å (5 O), In at 2.21 Å (6 O), In at 2.35 Å (5 O)", "Bader_charge_e": -1.15, "spin": 0.26}], "atoms_with_at_least_0.1_of_the_hole's_spin": [{"atom": "O", "its_metals_(and_how_many_O_each_has)": "Zn at 1.95 Å (4 O), Zn at 2.01 Å (5 O), In at 2.21 Å (6 O), In at 2.35 Å (5 O)", "Bader_charge_e": -1.15, "spin": 0.26, "is_the_defect's_own_atom": true}, {"atom": "O", "its_metals_(and_how_many_O_each_has)": "Zn at 1.93 Å (4 O), In at 2.11 Å (5 O), In at 2.19 Å (6 O)", "Bader_charge_e": -1.15, "spin": 0.21, "from_the_first_Å": 2.63, "is_the_defect's_own_atom": false}], "from_the_chosen_site_Å": 7.93, "film's_change": {"furthest_move": "O by 0.55 Å", "move_over_0.5_Å": "1 O", "bonds_broken": "1 In–O and 1 Zn–O", "bonds_made": "1 In–O"}, "atoms_within_3.5_Å_xyz": "O 0.00 0.00 0.00; Zn -1.69 0.94 0.18; Zn 1.93 0.00 0.56; In -0.34 -2.05 0.75; In -0.29 -0.37 -2.30; O 0.23 -2.16 -1.41; O -1.56 1.21 -1.73; O 1.41 -1.42 1.86; O 1.93 1.80 1.37; O 2.71 -0.51 -1.29; O -1.37 2.26 1.54; O -1.41 -1.58 2.57; O -3.30 -0.20 0.43", "formation_energy_eV": {"r²SCAN": 0.01, "HSE06": 0.65, "DD-PBE0": 0.37, "HISS": 0.45, "HSE06, relaxed": 0.4}, "of_which_the_images'_correction_in_r²SCAN_eV": 0.08, "the_hole_as_it_relaxed_in_HSE06_directly,_with_that_method's_lengths_and_spins": {"its_anions": [{"atom": "O", "its_metals_(and_how_many_O_each_has)": "Zn at 1.93 Å (4 O), Zn at 2.09 Å (5 O), In at 2.23 Å (5 O), In at 2.25 Å (6 O)", "spin": 0.32}], "atoms_with_at_least_0.1_of_the_hole's_spin": [{"atom": "O", "its_metals_(and_how_many_O_each_has)": "Zn at 1.99 Å (4 O), In at 2.16 Å (5 O), In at 2.25 Å (6 O)", "spin": 0.59, "is_the_defect's_own_atom": false}, {"atom": "O", "its_metals_(and_how_many_O_each_has)": "Zn at 1.93 Å (4 O), Zn at 2.09 Å (5 O), In at 2.23 Å (5 O), In at 2.25 Å (6 O)", "spin": 0.32, "from_the_first_Å": 2.37, "is_the_defect's_own_atom": true}], "from_the_chosen_site_Å": 7.73, "from_the_other_charges'_forms_Å": {"0": 5.8, "−2": 0.1}, "film's_change": {"furthest_move": "In by 0.54 Å", "move_over_0.5_Å": "1 In", "bonds_broken": "1 In–O and 1 Zn–O", "bonds_made": "1 In–O and 1 Zn–O"}, "formation_energy_eV": {"HSE06, relaxed": 0.4}}}, {"charge": "−2", "starting_structures": "39", "it_is": "an oxide ion", "its_anions": [{"atom": "O", "its_metals_(and_how_many_O_each_has)": "Zn at 1.94 Å (4 O), Zn at 2.00 Å (5 O), In at 2.12 Å (6 O), In at 2.26 Å (5 O)", "Bader_charge_e": -1.3}], "from_the_chosen_site_Å": 7.79, "film's_change": {"furthest_move": "O by 0.70 Å", "move_over_0.5_Å": "1 O and 1 In", "bonds_broken": "1 In–O and 1 Zn–O", "bonds_made": "1 In–O"}, "atoms_within_3.5_Å_xyz": "O 0.00 0.00 0.00; Zn -1.61 1.06 0.13; Zn 1.93 0.08 0.50; In -0.22 -1.97 0.76; In -0.26 -0.25 -2.23; O 0.35 -2.09 -1.44; O -1.54 1.37 -1.80; O 1.57 -1.37 1.87; O -1.23 2.34 1.54; O 2.04 1.87 1.34; O 2.85 -0.43 -1.26; O -3.19 -0.12 0.44; O -1.29 -1.52 2.60", "its_own_atoms'_wavenumbers_cm⁻¹": [583, 419, 368], "formation_energy_eV": {"r²SCAN": -0.58, "HSE06": -0.57, "DD-PBE0": -1.16, "HISS": -1.41, "HSE06, relaxed": -0.66}, "of_which_the_images'_correction_in_r²SCAN_eV": 0.34, "to_add_for_a_free_energy_eV": {"against": "0.2 bar of O₂", "100 °C": 0.39}}], "between_the_charges'_forms_in_r²SCAN_Å": {"0 and −1": 6.0, "0 and −2": 5.9, "−1 and −2": 0.1}, "levels_from_the_conduction_edge_eV": {"(0/−2)": {"r²SCAN": -0.74, "HSE06": -0.81, "DD-PBE0": -1.1, "HISS": -1.17, "HSE06, relaxed": -0.84}, "(0/−1)": {"r²SCAN": -0.88, "HSE06": -0.39, "DD-PBE0": -0.67, "HISS": -0.48, "HSE06, relaxed": -0.63}, "(−1/−2)": {"r²SCAN": -0.59, "HSE06": -1.22, "DD-PBE0": -1.52, "HISS": -1.86, "HSE06, relaxed": -1.06}}, "those_levels_over_the_valence_edge_eV": {"(0/−2)": {"r²SCAN": 0.15, "HSE06": 1.07, "DD-PBE0": 1.42, "HISS": 1.58, "HSE06, relaxed": 1.09}, "(0/−1)": {"r²SCAN": 0.0, "HSE06": 1.48, "DD-PBE0": 1.85, "HISS": 2.28, "HSE06, relaxed": 1.31}, "(−1/−2)": {"r²SCAN": 0.29, "HSE06": 0.65, "DD-PBE0": 1.0, "HISS": 0.89, "HSE06, relaxed": 0.88}}, "correlation_energy_U,_the_second_electron's_level_less_the_first's_eV": {"r²SCAN": 0.29, "HSE06": -0.83, "DD-PBE0": -0.85, "HISS": -1.39, "HSE06, relaxed": -0.43}, "stablest_of_these_charges_at_the_conduction_edge,_before_any_hop": {"r²SCAN": "−2", "HSE06": "−2", "DD-PBE0": "−2", "HISS": "−2", "HSE06, relaxed": "−2"}, "those_methods_agree_on_it": true, "notes": ["At charge −1, the film doesn't go back once the defect is undone, but in r²SCAN stays 0.06 eV over where it began.", "At charge −2, the film doesn't go back once the defect is undone, but in r²SCAN stays 0.06 eV over where it began."], "note_on_the_runs": "A run of rough relaxations has up to four, with the time of all and the steps of the longest.", "run_times": ["rough r²SCAN relaxations of a search, in our DFT code, 35 runs (168 to 169 atoms): 55 to 1,451 s each on 4 vCPUs (AMD EPYC, Intel Xeon).", "relaxations with a learned potential, and not DFT, 2 runs (169 atoms): 7 to 8 s each on one shared H100.", "r²SCAN relaxation and single point, in our DFT code, 7 runs (168 to 169 atoms): 198 to 410 s each on 8 vCPUs (AMD EPYC).", "single points in HSE06, DD-PBE0, HISS, with the search for lower states, in our DFT code, 3 runs (169 atoms): 42 to 141 s each on one H100.", "HSE06 relaxation and single point, in our DFT code, 4 runs (169 atoms): 33 to 70 s each on one H100.", "r²SCAN force constants by finite differences, in our DFT code, 3 runs (168 to 169 atoms): 161 to 409 s each on 8 vCPUs (AMD EPYC).", "the molecule O₂ in each method, in our DFT code (2 atoms): 246 s on 8 vCPUs (AMD EPYC).", "single points in HSE06, DD-PBE0, HISS, with the search for lower states, in our DFT code (168 atoms): 38 s on one H200.", "HSE06 relaxation and single point, in our DFT code (168 atoms): 24 s on one H200.", "single points in r²SCAN, HSE06, DD-PBE0, HISS, with the search for lower states, in our DFT code (168 atoms): 136 s on one H200.", "single points in HSE06, with the search for lower states, in our DFT code (168 atoms): 44 s on one H200."]}